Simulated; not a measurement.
{"formula": "Zr2V2SnSi", "space_group": "P4mm", "property": "relaxed structure and formation energy", "method": {"name": "r²SCAN", "program": "dft", "known_error": "On magnetic metals in our tests, it missed measured formation enthalpies by 0.08 eV per atom and volumes by 2% on average. Its competing phases and elements may have used any of our builds. Put on one zero, their energies agreed within 0.13 meV per atom in nine of ten, but about one magnetic run in fifty ended in another state."}, "notes": ["A learned potential took the relaxation's first steps, and DFT finished it. No distortion of lower symmetry was looked for, except any that an order of spins or orbitals brings, so the crystal may be unstable against one.", "The values with spin–orbit coupling rest on a further run, with no atom moved and the spins started along c. All the others leave it out.", "The hull is built from a list of measured and predicted phases of these elements, in the same method. Most of those were relaxed by a learned potential and then loosely by DFT, which in a few left the potential's cell as it was.", "In our tests the cohesive energies of 22 transition metals missed by 0.4 eV per atom on average, and a compound carries its elements' errors in proportion.", "The states at the Fermi level are averaged over about 0.1 eV.", "A label such as Zr1 counts that element's sites, in the structure's order.", "Our list of phases has no other structure of this formula, so none was compared.", "r²SCAN puts grey tin, the reference for Sn, about 0.1 eV per atom too far below white tin, the metal (against the real difference in Mehl et al., arXiv:2010.07168). So a metal's formation energy can be about 0.1 eV too high for each Sn atom, as our fit to measured intermetallics also finds, with a wide scatter. That changes its energy above the hull only where elemental Sn is a competing phase."], "caution": "Some of these results are doubtful; see the notes after them.", "values": {"formation_energy_eV_per_atom": -0.572, "energy_above_hull_meV_per_atom": 70, "cohesive_energy_eV_per_atom": 5.35, "band_gap_eV": 0.0, "states_at_fermi_level_per_eV_per_atom": 0.45, "unenhanced_sommerfeld_coefficient_mJ_per_K2_per_mol_of_atoms": 1.05, "density_g_per_cm3": 6.58, "volume_Å3_per_atom": 18.13, "magnetic_order": "antiferromagnetic", "kind_of_order_is_decided_in_this_method": true, "net_moment_μB_per_formula_unit": 0.0, "formation_energy_with_spin_orbit_eV_per_atom": -0.573, "band_gap_with_spin_orbit_eV": 0.0, "states_at_fermi_level_with_spin_orbit_per_eV_per_atom": 0.45, "dimensions_of_bonding": 3, "is_polar": true, "nearest_neighbours_Å": {"V–Si": 2.59, "V–Sn": 2.75, "Zr–Si": 2.79}, "neighbours": {"Zr1": "4 Si at 2.79 Å, 1 Sn at 3.04 Å, 4 V at 3.16 Å and 4 Zr at 3.35 Å", "Zr2": "1 Si at 2.79 Å, 4 Sn at 2.87 Å, 8 Zr (4 at 3.35 and 4 at 3.79 Å) and 4 V at 3.57 Å", "V": "2 Si at 2.59 Å, 4 V at 2.68 Å, 2 Sn at 2.75 Å and 4 Zr (2 at 3.16 and 2 at 3.57 Å)", "Sn": "4 V at 2.75 Å and 5 Zr (4 at 2.87 and 1 at 3.04 Å)", "Si": "4 V at 2.59 Å and 5 Zr at 2.79 Å"}, "shortest_distances_of_other_pairs_Å": {"Sn–Sn": 3.79, "Si–Si": 3.79}, "lowest_mixture_of_other_formulas": [{"formula": "Zr5Sn3Si", "space_group": "P6_3/mcm", "share_of_atoms": 0.3, "formation_energy_eV_per_atom": -0.774, "structure_is_from": "the Materials Project"}, {"formula": "ZrVSi", "space_group": "P4/nmm", "share_of_atoms": 0.3, "formation_energy_eV_per_atom": -0.81, "structure_is_from": "the Materials Project"}, {"formula": "ZrV2Sn", "space_group": "Fm-3m", "share_of_atoms": 0.267, "formation_energy_eV_per_atom": -0.37, "structure_is_from": "our own calculations"}, {"formula": "V3Si", "space_group": "Pm-3n", "share_of_atoms": 0.133, "formation_energy_eV_per_atom": -0.509, "structure_is_from": "the Materials Project"}], "energy_above_that_mixture_meV_per_atom": 70}, "structure": {"cell": {"a": 3.793, "c": 7.563}, "sites": [["Zr", "1a", 0, 0, 0], ["Zr", "1b", 0.5, 0.5, 0.2665], ["V", "2c", 0.5, 0, 0.6657], ["Sn", "1a", 0, 0, 0.4015], ["Si", "1b", 0.5, 0.5, 0.898]], "relaxed_in": "r²SCAN", "before_relaxation": {"source": "a calculated one from the Open Quantum Materials Database", "space_group": "P4mm", "cell": {"a": 3.772, "c": 7.572}, "sites": [["Zr", "1a", 0, 0, 0], ["Zr", "1b", 0.5, 0.5, 0.2675], ["V", "2c", 0.5, 0, 0.6676], ["Sn", "1a", 0, 0, 0.4058], ["Si", "1b", 0.5, 0.5, 0.8976]]}}, "notes_on_the_results": {"notes": ["The formation energy is relative to ω-Zr (lower in r²SCAN than its usual form), bcc V, grey Sn and diamond Si.", "Only some starts reach its moments, and DFT often gives such a metal moments that the real one lacks, so this one's may not be real."]}, "run_times": {"relaxation_and_ground_state": ["The learned potential PET-OMat, first guess at the structure, which DFT may not use (6 atoms): 11 s on 4 vCPUs (Intel Xeon).", "r²SCAN single point, 15 runs: from 7 s (6 atoms, 294 k-points, light settings) to 29 s (12 atoms, 150 k-points, spin-polarised, light settings) on 4 vCPUs (AMD EPYC), summing to 3.8 min.", "r²SCAN single point, 4 runs (spin-polarised): from 19 s (12 atoms, 192 k-points, light settings) to 44 s (24 atoms, 196 k-points) on 16 vCPUs (AMD EPYC), summing to 1.9 min.", "r²SCAN relaxation, 4 runs (spin-polarised, 6 steps): from 7 s (6 atoms, 384 k-points) to 50 s (24 atoms, 98 k-points) on 16 vCPUs (AMD EPYC), summing to 88 s.", "r²SCAN relaxation (6 atoms, 384 k-points, 6 steps): 17 s on 4 vCPUs (AMD EPYC).", "r²SCAN single point with band energies (12 atoms, 392 k-points, bands at 111 k-points, spin-polarised): 39 s on 16 vCPUs (AMD EPYC).", "r²SCAN single point with density of states (12 atoms, 98 k-points, 784-point k-mesh for the density of states, spin-polarised): 25 s on 16 vCPUs (AMD EPYC).", "r²SCAN+SOC single point with density of states (12 atoms, 98 k-points, 784-point k-mesh for the density of states): 37 s on 16 vCPUs (AMD EPYC).", "Together these used 97 vCPU-minutes."]}}